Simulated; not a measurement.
{"defect": "a vacancy of Ga", "passivant": "3 H", "place": "0.8 Å into the GaN from interface 1, the Ga face, (0001), of GaN under Al₂O₃", "stack": "Al₂O₃ on GaN(0001)", "series": ["H at one Ga vacancy (at Ga139, a vacancy of Ga) in a stack of Al₂O₃ on GaN(0001), by the number of passivating atoms"], "model": "The clean cell has 285 atoms and is 11.5 × 11.5 Å in the plane. It repeats 13 Å of GaN and 11 Å of amorphous Al₂O₃, with no vacuum. The cell is a periodic stack of 13 Å of GaN(0001), at its own r²SCAN lattice in the plane, and 11 Å of amorphous Al₂O₃, of about 3.2 g/cm³. The channel's two faces have 14 Ga–O, 12 N–Al, 3 N–H and 1 Ga–H bonds. The film has just enough oxygen to close every shell. The learned potentials NEP89 and PET-MAD melted the film and cooled it over about 110 ps, with restraints that kept the faces' chosen bonds, the layers and a small dipole, and hindered its crystallising. It was chosen from several such quenches for a clean gap and a weak field in the channel, in r²SCAN. r²SCAN made and undid 24 defects in it, to let it settle, and relaxed its atoms and its period. A real interface has many local structures, and this is only one model. The disorder of so small a cell leaves a built-in field of about 0.9 V/nm in the film, in HSE06, which shifts its levels with depth. The Al₂O₃ has partly ordered, following the crystal, with its O in five planes, so it is no true glass, though its band edges are taken as the glass's.", "method": "Plane-wave PAW DFT in our DFT code, with waves that fade out about a cutoff of 510 eV and end at 561, the one k-point (¼, ¼, ¼) and 0.01 eV of Gaussian smearing. The meta-GGA r²SCAN and the screened hybrid HSE06 each relaxed all the atoms, at a fixed lattice. The learned potential PET-MAD, which knows no charge, relaxed 82 starts of the bare defect and 62 with the passivant, and proposed their forms. Rough neutral single points, and then the relaxed states' orbitals, suggested which charges could be stable with the Fermi level between about -0.4 and 4.8 eV on HSE06's scale below. No charge past ±4 was tried, nor past ±2 in a cell that differs from the clean one only by an O atom or an added H. This case is an exception, as its search went on to +6. r²SCAN relaxed the likeliest forms, and any that were built by rule, with the charge +4, +3, +2, +1, 0, −1, −2 or −3 when bare and +6, +5, +4, +3, +2, +1 or 0 with the passivant. In each charge that the bare defect or the passivated one held, it also relaxed any new form among the lowest two that another learned potential found from those forms and 32 or more distortions. For the bare and the passivated defect that search had two rounds, whose starts and forms are counted together, repeats included. The second had more and other distortions, and handed up to twice as many forms to r²SCAN. In the end, in the model of the images, one Gaussian and its dipole were replaced, unless that gave a lower energy, by three Gaussian charges of either sign, at the defect's centre and 4 Å above and below it, which add up to its own and are fitted to the far atoms' potential. The forms were then ranked again. HSE06 relaxed the lowest of them, and further starts. Each charge's lowest state was then solved again with a free spin and a search for lower electronic states. A charge counts only if it stays at the defect, and its periodic images are removed by this study's own solution of Komsa and Pasquarello's model for layered dielectrics. The single points are only of the charges that HSE06 holds. So small a cell can't show a shallow level. A layer's band edges are calculated apart, in the same functional on a k-mesh, and lined up by the potential at its inner atoms. They are the bulk material's, and lack a thin layer's confinement, though a monolayer's are those of the lone sheet. A crystal's have r²SCAN's shift from spin–orbit coupling, which nothing else has, and a glass's lie in the tails of its bands. No energy has vibrations or temperature.", "known_errors": "Against 10 measured activation energies of H₂'s reaction with dangling bonds and of the H's loss, with zero-point terms, HSE06 was 0.35 eV off on average (16% of their size). That missed our marks, but beat predicting no change between like cases. The others' mean misses were: HISS 0.36 eV (17%), r²SCAN 0.39 eV (18%). At the Si and Ge of a channel, its barriers counted from H₂ in the gas were on average 0.33 eV too low (21%), and its energies to free an H atom 0.48 eV too high (18%). Some of the measured barriers count from H₂ dissolved in the oxide, which could move that first error by 0.1 eV (6%) either way. Those are all in Si, SiGe, SiC or SiO₂, and no other material's, passivant's or step's energy was checked. r²SCAN's anharmonic X–H stretches were on average 2.6% from 12 measured ones, some of them on free surfaces. That failed our check, as it did no better between like cases than predicting no change. Against 10 measured levels of dangling bonds at Si and SiC under SiO₂, HSE06 was 0.58 eV off on average (28% of the gap). That failed our check, as it did no better between like cases than predicting no change. On Si its +1/0 levels were on average 0.31 eV too low (28%), and its 0/−1 levels 0.13 eV too high (12%). On SiC those of a C adatom over a second-layer C, which may not be the measured centre, were 2.01 eV too high (62%). On the hollow site, which was tried afterwards, its +1/0 level was 0.43 eV too low (13%), and its 0/−1 level 0.92 eV too high (28%). Against 46 measured levels of main-group defects in bulk crystals, placed in the middle of such stacks' channels, HSE06 gave a value for 43, and was 0.13 eV off on average (7% of the gap). That missed our marks, but beat predicting no change between like cases. Against 24 measured levels of transition metals placed likewise, HSE06 was 0.18 eV off on average (13% of the gap). That passed our check. Against 9 measured levels in insulators, which are less surely assigned, HSE06 gave a value for 7, and was 0.54 eV off on average (8% of the insulator's calculated gap), mostly too low. That missed our marks, but beat predicting no change between like cases. Against 36 measured valence offsets at insulators, HSE06 was 0.73 eV off on average (36% of their size), mostly too low. That missed our marks, but beat predicting no change between like cases. HSE06's isotropic hyperfine couplings were a median of 22% from 9 measured ones. That missed our marks, but beat predicting no change between like cases. This stack's HSE06 barrier for holes from GaN into amorphous Al₂O₃, at its (0001) face, is 0.65 eV (60%) under the median of 5 laboratories' measurements, which span 1.4 eV. This stack's HSE06 barrier for holes from GaN into amorphous Al₂O₃, at its (000-1) face, is 0.56 eV (28%) under one laboratory's measurement. This stack's HSE06 barrier for electrons from GaN into amorphous Al₂O₃, at its (0001) face, is 0.40 eV (18%) under one laboratory's measurement. A 4×4 k-mesh moved r²SCAN's formation energies of seven defects by up to 0.03 eV (about 1%) in a stack on Si that is 12 Å wide, and a Si vacancy's by 0.18 eV (about 5%) in one of 11 Å. The search for forms had one round unless the method says two, and it can miss a lower one, above all in a glass. After one round, a harder search put some charge over 0.1 eV lower in r²SCAN in 18 of 70 random defects, by 0.55 eV on average (19% of those formation energies) and up to 1.3. After two, a third round did so in 8 of 50 others, by 0.47 eV on average (23% of those formation energies) and up to 1.0. A state with fewer than two unpaired electrons had our DFT code's light search for lower electronic states, and its standard one lowered none of 180 such states. In 139 defects, VASP's r²SCAN levels on the same structures differed by 0.02 eV on average (0.8% of the first layer's HSE06 gap). In 73 cases drawn at random, a wider search from another seed found a passivated form over 0.1 eV lower in r²SCAN for 21, by up to 3.44 eV (74% of its binding energy). In 69 cases, VASP's r²SCAN binding energy on the same structures differed by 0.03 eV on average (0.5%).", "notes": ["The lone interstitial: In HSE06's charge +1 it brings the new bonds N14–Ga59 and N74–H286. In HSE06's charge −1 it brings the new bonds Ga46–H286, Ga48–H286 and Ga58–H286.", "Bare: In HSE06's charge +4, +3, +2 and +1 a neighbouring N has moved into the vacant site and left its own, which makes another defect. So a level between such a charge and another joins two different defects.", "Bare: In HSE06 these atoms have left their sites in the clean stack, by up to 2.8 Å: in charge +4, O225; in charge +3, +2 and +1, O151 and O225. The energies and levels of such a charge include that rearrangement.", "Bare: In charge −3 the atoms ended in different forms in HSE06 and r²SCAN, so part of their difference is one of structure.", "Bare: In HSE06's charge −2 and −3 the stack has rebonded well beyond the defect, and an atom over 5 Å away has moved by over 1 Å. Its energy and levels include that rearrangement.", "Bare: HSE06's charge 0 has opposed spins, and is a broken-symmetry state.", "With the passivant: In HSE06's charge +6, +4 and +3 a neighbouring N has moved into the vacant site and left its own, which makes another defect. So a level between such a charge and another joins two different defects.", "With the passivant: In HSE06 these atoms have left their sites in the clean stack, by up to 3.1 Å: in charge +6, +5, +4 and +2, N125, O151 and O225; in charge +3, O151 and O225. The energies and levels of such a charge include that rearrangement.", "With the passivant: In charge +2 the atoms ended in different forms in HSE06 and r²SCAN, so part of their difference is one of structure.", "With the passivant: In charge +6 it lies 0.3 Å into the amorphous Al₂O₃ from interface 1, the Ga face, (0001), of GaN under Al₂O₃.", "With the passivant: In charge +5 it lies 0.3 Å into the amorphous Al₂O₃ from interface 1, the Ga face, (0001), of GaN under Al₂O₃.", "With the passivant: At a level outside the gap of GaN, one of the two charges would in time give its carrier to those bands. It stays at the defect here, since this thin cell's gap is wider or its own atoms hold it."], "conventions": "Edges, levels and orbitals count from each functional's own valence edge of GaN, where that layer comes nearest to the bare defect, though a lone interstitial inside that layer counts from the edge at its own place. A built-in field makes that edge vary with depth, which moves any energy that changes the charge. A binding energy is what it takes to remove the passivant, and a reaction energy is negative where passivation gives energy off. An energy at an edge or at mid-gap has the Fermi level there in GaN, and each defect in its lowest held charge. Atoms keep their numbers in the clean stack, added ones follow those, and z runs across the layers. Each near atom is at its periodic image nearest the defect, so a bond may cross the cell's edge. An IAO charge is an atom's charge in our DFT code's intrinsic atomic orbitals.", "band_edges_eV": {"HSE06": {"GaN": {"valence": 0.0, "conduction": 3.21}, "amorphous Al₂O₃": {"valence": -0.42, "conduction": 5.02}}, "HISS": {"GaN": {"valence": 0.0, "conduction": 4.06}, "amorphous Al₂O₃": {"valence": -0.66, "conduction": 5.85}}, "TASK": {"GaN": {"valence": 0.0, "conduction": 3.11}, "amorphous Al₂O₃": {"valence": -0.26, "conduction": 5.85}}, "r²SCAN": {"GaN": {"valence": 0.0, "conduction": 2.36}, "amorphous Al₂O₃": {"valence": -0.15, "conduction": 4.23}}, "G₀W₀ from HSE06, in the bulk crystal, on HSE06's scale, with no like correction to the defect's levels": {"known_error": "G₀W₀'s edges aren't shown to be better than the hybrids'. It has no vertex terms or vibrations, its gap of Si is 1.41 eV, or 26% over the 1.12 measured at room temperature, and a start from r²SCAN made seven crystals' gaps 6 to 15% narrower.", "GaN": {"valence": -0.8, "conduction": 3.11}}}, "binding_energy_eV": {"against 3 free H atoms": {"with both in charge +4": {"HSE06": 10.55, "HISS": 11.0, "r²SCAN": 10.32}, "with both in charge +3": {"HSE06": 9.93, "HISS": 10.47, "r²SCAN": 9.78}, "with both in charge +2": {"HSE06": 10.1, "HISS": 10.53, "r²SCAN": 9.87}, "with both in charge +1": {"HSE06": 12.62, "HISS": 12.92, "r²SCAN": 12.79}, "with both in charge 0": {"HSE06": 14.23, "HISS": 14.29, "r²SCAN": 14.08}, "at the valence edge": {"HSE06": 10.96, "HISS": 12.07, "r²SCAN": 10.76}, "at mid-gap": {"HSE06": 13.67, "HISS": 13.94, "r²SCAN": 13.49}, "at the conduction edge": {"HSE06": 9.93, "HISS": 8.96, "r²SCAN": 10.76}}, "against 3 separate atoms of interstitial H, as found at one place 5.1 Å into the GaN": {"at the valence edge, where HSE06 gives that the charge +1": {"r²SCAN": 3.19}, "at mid-gap, where HSE06 gives that the charge +1": {"HSE06": 9.3, "r²SCAN": 9.46}, "at the conduction edge, where HSE06 gives that the charge −1": {"HSE06": 8.32, "r²SCAN": 9.61}}}, "reaction_energy_at_mid-gap_eV": {"exchanging atoms with H₂ molecules": {"HSE06": -6.87, "HISS": -7.16, "r²SCAN": -6.48}}, "effect on the gap of GaN": {"bare, it has a deep level in the gap, though the search didn't reach charge +5, which may be lower; with the passivant, it has a deep level in the gap": ["HSE06", "HISS"], "bare, it has a deep level in the gap, though the search didn't reach charge +5, which may be lower; with the passivant, it is neutral across the gap": ["TASK", "r²SCAN"]}, "lowest_held_charges_as_the_Fermi_level_rises_through_that_gap": {"bare": {"HSE06": ["+4", "+3", "+2", "−1", "−2", "−3"], "HISS": ["+4", "+3", "+2", "−1", "−2", "−3"], "TASK": ["+3", "+2", "−1", "−2", "−3"], "r²SCAN": ["+3", "+2", "−1", "−2", "−3"]}, "passivated": {"HSE06": ["+6", "+5", "+4", "0"], "HISS": ["+6", "+5", "+4", "0"], "TASK": ["0"], "r²SCAN": ["0"]}}, "charge_transition_levels_eV": {"bare": {"+4/+3": {"HSE06": 0.08, "HISS": 0.61, "TASK": -0.55, "r²SCAN": -0.5}, "+3/+2": {"HSE06": 1.47, "HISS": 1.82, "TASK": 1.03, "r²SCAN": 0.88}, "+2/+1, which are never the lowest together in HSE06": {"HSE06": 1.86, "HISS": 2.08, "TASK": 1.27, "r²SCAN": 1.37}, "+2/−1": {"HSE06": 1.65, "HISS": 1.95, "TASK": 1.12, "r²SCAN": 1.01}, "+1/0, which are never the lowest together in HSE06": {"HSE06": 1.92, "HISS": 2.08, "TASK": 1.49, "r²SCAN": 1.06}, "0/−1, which are never the lowest together in HSE06": {"HSE06": 1.16, "HISS": 1.68, "TASK": 0.58, "r²SCAN": 0.59}, "−1/−2": {"HSE06": 1.8, "HISS": 2.27, "TASK": 1.5, "r²SCAN": 1.35}, "−2/−3": {"HSE06": 2.36, "HISS": 2.89, "TASK": 1.76, "r²SCAN": 1.83}}, "passivated": {"+6/+5": {"HSE06": 0.02, "HISS": 0.34, "TASK": -0.43, "r²SCAN": -0.56}, "+5/+4": {"HSE06": 0.39, "HISS": 0.73, "TASK": -0.21, "r²SCAN": -0.13}, "+4/+3, which are never the lowest together in HSE06": {"HSE06": 0.69, "HISS": 1.13, "TASK": 0.26, "r²SCAN": 0.04}, "+4/0": {"HSE06": 0.41, "HISS": 0.82, "TASK": -0.35, "r²SCAN": -0.24}, "+3/+2, which are never the lowest together in HSE06": {"HSE06": 1.3, "HISS": 1.76, "TASK": 0.78, "r²SCAN": 0.79}, "+2/+1, which are never the lowest together in HSE06": {"HSE06": -0.66, "HISS": -0.3, "TASK": -2.05, "r²SCAN": -1.54}, "+1/0, which are never the lowest together in HSE06": {"HSE06": 0.31, "HISS": 0.71, "TASK": -0.38, "r²SCAN": -0.23}}}, "agreement_of_the_functionals": {"spread_of_the_binding_energy_at_mid-gap": "0.45 eV, or 3% of HSE06's binding energy", "all_give_the_reaction_with_the_elements_one_sign": true}, "bare_at_mid-gap_in_HSE06": [{"charge": "+2", "net_spin_moment_mu_B": 1, "atoms": [{"atom": "N124", "bonds_angstrom": {"Ga138": 1.853, "Ga142": 1.87, "Ga109": 1.888}, "bond_angles_degrees": [107.6, 110.0, 116.0], "iao_charge": -0.88, "iao_charge_in_the_clean_stack": -0.86}, {"atom": "O154", "bonds_angstrom": {"Al276": 1.675, "Al275": 1.718}, "bond_angles_degrees": [135.1], "iao_charge": -0.92, "iao_charge_in_the_clean_stack": -0.82}, {"atom": "N134", "bonds_angstrom": {"N125": 1.192, "Ga149": 2.079, "Ga119": 2.115}, "bond_angles_degrees": [114.1, 117.6, 118.6], "iao_charge": -0.28, "iao_charge_in_the_clean_stack": -0.86}, {"atom": "N125", "bonds_angstrom": {"N134": 1.192}, "iao_charge": 0.05, "iao_charge_in_the_clean_stack": -0.85}, {"atom": "Ga110", "bonds_angstrom": {"N91": 1.93, "N98": 1.933, "N94": 1.94, "O151": 1.98}, "bond_angles_degrees": [103.9, 105.6, 108.8, 109.4, 109.7, 119.1], "iao_charge": 0.94, "iao_charge_in_the_clean_stack": 0.86}, {"atom": "Ga136", "bonds_angstrom": {"O151": 1.889, "N121": 1.922, "N135": 1.938, "O225": 2.093}, "bond_angles_degrees": [99.0, 108.0, 108.1, 111.6, 113.1, 115.7], "iao_charge": 1.02, "iao_charge_in_the_clean_stack": 0.94}, {"atom": "Ga143", "bonds_angstrom": {"O151": 1.872, "N122": 1.917, "N129": 1.918, "O158": 1.967}, "bond_angles_degrees": [100.0, 106.0, 110.4, 111.9, 113.3, 114.1], "iao_charge": 1.02, "iao_charge_in_the_clean_stack": 0.94}, {"atom": "Ga150", "bonds_angstrom": {"O165": 1.817, "N135": 1.872, "N132": 1.894}, "bond_angles_degrees": [114.4, 118.2, 123.8], "iao_charge": 0.99, "iao_charge_in_the_clean_stack": 0.93}], "distances_across_the_defect_angstrom": {"N134–N125": 1.19, "N124–N125": 2.46, "O154–N125": 2.85, "N124–N134": 3.11, "O154–N134": 3.63, "N124–O154": 3.67}, "new_bonds_angstrom": {"Ga110–O151": 1.98, "N125–N134": 1.19, "Ga136–O225": 2.09, "Ga143–O151": 1.87, "O212–Al252": 2.01}, "broken_bonds_angstrom": {"Ga110–N125": 3.33, "N125–Ga136": 3.37, "N125–Ga143": 3.91, "N134–Ga150": 2.44, "O151–Al230": 3.78, "O151–Al275": 4.55, "Al203–O237": 2.42, "O212–Al231": 2.82, "O225–Al252": 3.83}, "largest_move_of_a_host_atom_angstrom": {"within 5 Å": 2.75, "beyond": 0.83}, "hirshfeld_spins": {"N125": 0.6, "N134": 0.15}, "hyperfine_couplings_MHz": [{"atom": "Ga149", "isotope": "Ga-69", "isotropic": 399.7, "principal_values": [372.4, 372.8, 454.0]}, {"atom": "Ga119", "isotope": "Ga-69", "isotropic": 284.4, "principal_values": [258.6, 259.5, 335.2]}, {"atom": "N125", "isotope": "N-14", "isotropic": 20.3, "principal_values": [-20.6, -14.6, 96.1]}, {"atom": "N134", "isotope": "N-14", "isotropic": -9.0, "principal_values": [-19.1, -13.2, 5.4]}], "localised_orbitals": [{"eV": -1.56, "spin": "down", "filling": 1.0, "share_on_the_near_atoms": 0.38, "largest_shares": {"O154": 0.34, "O197": 0.07}}, {"eV": -0.1, "spin": "down", "filling": 1.0, "share_on_the_near_atoms": 0.74, "largest_shares": {"N124": 0.55}}, {"eV": -0.1, "spin": "up", "filling": 1.0, "share_on_the_near_atoms": 0.74, "largest_shares": {"N124": 0.54}}, {"eV": 0.42, "spin": "up", "filling": 1.0, "share_on_the_near_atoms": 0.85, "largest_shares": {"N125": 0.42, "N134": 0.24}}, {"eV": 3.12, "spin": "up", "filling": 0.0, "share_on_the_near_atoms": 0.86, "largest_shares": {"N125": 0.42, "N134": 0.23, "Ga150": 0.07}}, {"eV": 3.43, "spin": "down", "filling": 0.0, "share_on_the_near_atoms": 0.47, "largest_shares": {"N125": 0.17, "N134": 0.08, "Ga136": 0.05, "Ga150": 0.03}}, {"eV": 3.48, "spin": "down", "filling": 0.0, "share_on_the_near_atoms": 0.77, "largest_shares": {"N125": 0.4, "N134": 0.16}}], "included_correction_for_periodic_images_eV": 0.4}], "passivated_in_HSE06": [{"charge": "+6", "net_spin_moment_mu_B": 0, "atoms": [{"atom": "H286", "bonds_angstrom": {"N124": 1.009}, "iao_charge": 0.28}, {"atom": "H287", "bonds_angstrom": {"O154": 0.965}, "iao_charge": 0.41}, {"atom": "H288", "bonds_angstrom": {"O165": 0.977}, "iao_charge": 0.39}, {"atom": "N124", "bonds_angstrom": {"H286": 1.009, "Ga138": 1.928, "Ga142": 1.932, "Ga109": 1.999}, "bond_angles_degrees": [101.4, 105.9, 109.2, 109.3, 112.9, 117.4], "iao_charge": -0.82, "iao_charge_in_the_clean_stack": -0.86}, {"atom": "O154", "bonds_angstrom": {"H287": 0.965, "Al276": 1.813, "Al275": 1.871}, "bond_angles_degrees": [108.1, 110.6, 121.8], "iao_charge": -0.76, "iao_charge_in_the_clean_stack": -0.82}, {"atom": "N134", "bonds_angstrom": {"N125": 1.092}, "iao_charge": 0.03, "iao_charge_in_the_clean_stack": -0.86}, {"atom": "N125", "bonds_angstrom": {"N134": 1.092}, "iao_charge": 0.17, "iao_charge_in_the_clean_stack": -0.85}, {"atom": "Ga110", "bonds_angstrom": {"N91": 1.909, "N98": 1.914, "N94": 1.935, "O151": 2.041}, "bond_angles_degrees": [105.4, 107.7, 109.1, 110.4, 111.6, 112.4], "iao_charge": 0.93, "iao_charge_in_the_clean_stack": 0.86}], "distances_across_the_defect_angstrom": {"N134–N125": 1.09, "N124–N125": 2.81, "O154–N125": 2.84, "N124–N134": 3.11, "O154–N134": 3.79, "N124–O154": 3.88}, "new_bonds_angstrom": {"Ga110–O151": 2.04, "N124–H286": 1.01, "N125–N134": 1.09, "Ga136–O225": 2.1, "Ga143–O151": 1.89, "O154–H287": 0.97, "O165–H288": 0.98, "O170–Al275": 1.79, "O212–Al252": 1.99, "O217–Al276": 1.97, "Al240–O269": 1.87}, "broken_bonds_angstrom": {"Ga110–N125": 3.73, "Ga119–N134": 2.65, "N125–Ga136": 3.28, "N125–Ga143": 3.96, "N134–Ga149": 2.57, "N134–Ga150": 2.64, "O151–Al230": 3.77, "O151–Al275": 5.04, "O165–Al275": 3.07, "O170–Al240": 3.08, "Al203–O237": 2.89, "O212–Al231": 2.8, "Al220–O269": 2.48, "O225–Al252": 3.83, "Al262–O267": 2.4}, "largest_move_of_a_host_atom_angstrom": {"within 5 Å": 2.7, "beyond": 0.73}, "localised_orbitals": [{"eV": 1.21, "spin": "both", "filling": 0.0, "share_on_the_near_atoms": 0.89, "largest_shares": {"N125": 0.38, "N134": 0.35, "Ga150": 0.07}}, {"eV": 1.29, "spin": "both", "filling": 0.0, "share_on_the_near_atoms": 0.77, "largest_shares": {"N125": 0.39, "N134": 0.33, "Ga149": 0.07}}], "included_correction_for_periodic_images_eV": 4.36}, {"charge": "+5", "net_spin_moment_mu_B": 1, "atoms": [{"atom": "H286", "bonds_angstrom": {"N124": 1.015}, "iao_charge": 0.3}, {"atom": "H287", "bonds_angstrom": {"O154": 0.965}, "iao_charge": 0.41}, {"atom": "H288", "bonds_angstrom": {"O165": 0.967}, "iao_charge": 0.39}, {"atom": "N124", "bonds_angstrom": {"H286": 1.015, "Ga138": 1.929, "Ga142": 1.933, "Ga109": 1.997}, "bond_angles_degrees": [106.3, 106.3, 108.6, 108.6, 109.0, 117.5], "iao_charge": -0.82, "iao_charge_in_the_clean_stack": -0.86}, {"atom": "O154", "bonds_angstrom": {"H287": 0.965, "Al276": 1.815, "Al275": 1.871}, "bond_angles_degrees": [108.2, 110.9, 121.4], "iao_charge": -0.76, "iao_charge_in_the_clean_stack": -0.82}, {"atom": "N134", "bonds_angstrom": {"N125": 1.167, "Ga150": 2.041, "Ga119": 2.125}, "bond_angles_degrees": [113.2, 117.9, 128.6], "iao_charge": -0.13, "iao_charge_in_the_clean_stack": -0.86}, {"atom": "N125", "bonds_angstrom": {"N134": 1.167, "Ga149": 2.225}, "bond_angles_degrees": [104.1], "iao_charge": -0.05, "iao_charge_in_the_clean_stack": -0.85}, {"atom": "Ga110", "bonds_angstrom": {"N91": 1.915, "N98": 1.917, "N94": 1.93, "O151": 2.043}, "bond_angles_degrees": [106.0, 107.9, 109.0, 110.0, 111.3, 112.6], "iao_charge": 0.93, "iao_charge_in_the_clean_stack": 0.86}], "distances_across_the_defect_angstrom": {"N134–N125": 1.17, "N124–N125": 2.82, "O154–N125": 3.18, "N124–N134": 3.46, "N124–O154": 3.84, "O154–N134": 4.18}, "new_bonds_angstrom": {"Ga110–O151": 2.04, "N124–H286": 1.01, "N125–N134": 1.17, "N125–Ga149": 2.22, "Ga136–O225": 2.15, "Ga143–O151": 1.9, "O154–H287": 0.96, "O165–H288": 0.97, "O170–Al275": 1.8, "O212–Al252": 1.98, "O217–Al276": 1.98, "Al240–O269": 1.87}, "broken_bonds_angstrom": {"Ga110–N125": 4.11, "N125–Ga136": 4.0, "N125–Ga143": 4.71, "N134–Ga149": 2.75, "O151–Al230": 3.77, "O151–Al275": 5.01, "O165–Al275": 3.03, "O170–Al240": 3.08, "Al203–O237": 2.89, "O212–Al231": 2.8, "Al220–O269": 2.47, "O225–Al252": 3.81, "Al262–O267": 2.35}, "largest_move_of_a_host_atom_angstrom": {"within 5 Å": 3.1, "beyond": 0.72}, "hirshfeld_spins": {"N125": 0.54, "N134": 0.21}, "hyperfine_couplings_MHz": [{"atom": "Ga150", "isotope": "Ga-69", "isotropic": 256.6, "principal_values": [224.3, 225.0, 320.3]}, {"atom": "Ga119", "isotope": "Ga-69", "isotropic": 102.2, "principal_values": [79.4, 80.3, 147.0]}, {"atom": "N125", "isotope": "N-14", "isotropic": 22.2, "principal_values": [-14.0, -10.0, 90.6]}, {"atom": "N134", "isotope": "N-14", "isotropic": -4.0, "principal_values": [-19.4, -13.3, 20.8]}], "localised_orbitals": [{"eV": -0.98, "spin": "up", "filling": 1.0, "share_on_the_near_atoms": 0.74, "largest_shares": {"N125": 0.38, "N134": 0.27}}, {"eV": 1.29, "spin": "up", "filling": 0.0, "share_on_the_near_atoms": 0.79, "largest_shares": {"N134": 0.4, "N125": 0.34, "Ga149": 0.06}}, {"eV": 1.53, "spin": "down", "filling": 0.0, "share_on_the_near_atoms": 0.78, "largest_shares": {"N134": 0.38, "N125": 0.34, "Ga149": 0.07}}, {"eV": 1.99, "spin": "down", "filling": 0.0, "share_on_the_near_atoms": 0.79, "largest_shares": {"N125": 0.46, "N134": 0.2, "Ga150": 0.08}}], "included_correction_for_periodic_images_eV": 3.03}, {"charge": "+4", "net_spin_moment_mu_B": 2, "atoms": [{"atom": "H286", "bonds_angstrom": {"N124": 1.024}, "iao_charge": 0.3}, {"atom": "H287", "bonds_angstrom": {"O154": 0.983}, "iao_charge": 0.39}, {"atom": "H288", "bonds_angstrom": {"O165": 0.961}, "iao_charge": 0.4}, {"atom": "N124", "bonds_angstrom": {"H286": 1.024, "Ga138": 1.92, "Ga142": 1.922, "Ga109": 1.974}, "bond_angles_degrees": [105.1, 106.5, 108.0, 108.7, 109.6, 118.1], "iao_charge": -0.83, "iao_charge_in_the_clean_stack": -0.86}, {"atom": "O154", "bonds_angstrom": {"H287": 0.983, "Al276": 1.804, "Al275": 1.861}, "bond_angles_degrees": [113.0, 113.0, 121.8], "iao_charge": -0.78, "iao_charge_in_the_clean_stack": -0.82}, {"atom": "N134", "bonds_angstrom": {"N125": 1.292, "Ga150": 1.987, "Ga149": 2.043, "Ga119": 2.12}, "bond_angles_degrees": [101.1, 101.4, 103.7, 111.7, 117.2, 122.4], "iao_charge": -0.44, "iao_charge_in_the_clean_stack": -0.86}, {"atom": "N125", "bonds_angstrom": {"N134": 1.292}, "iao_charge": -0.2, "iao_charge_in_the_clean_stack": -0.85}, {"atom": "Ga110", "bonds_angstrom": {"N91": 1.92, "N98": 1.924, "N94": 1.937, "O151": 2.002}, "bond_angles_degrees": [105.4, 106.8, 109.4, 109.6, 110.9, 114.5], "iao_charge": 0.93, "iao_charge_in_the_clean_stack": 0.86}], "distances_across_the_defect_angstrom": {"N134–N125": 1.29, "N124–N125": 2.73, "O154–N125": 2.76, "N124–N134": 3.44, "N124–O154": 3.85, "O154–N134": 3.86}, "new_bonds_angstrom": {"Ga110–O151": 2.0, "N124–H286": 1.02, "N125–N134": 1.29, "Ga136–O225": 2.17, "Ga143–O151": 1.88, "O154–H287": 0.98, "O165–H288": 0.96, "O170–Al275": 1.81, "O212–Al252": 1.97, "O217–Al276": 1.97, "Al240–O269": 1.88}, "broken_bonds_angstrom": {"Ga110–N125": 3.73, "N125–Ga136": 3.41, "N125–Ga143": 4.1, "O151–Al230": 3.78, "O151–Al275": 5.06, "O165–Al275": 3.04, "O170–Al240": 3.08, "Al189–O233": 2.4, "Al203–O237": 2.88, "O212–Al231": 2.86, "Al220–O269": 2.45, "O225–Al252": 3.8}, "largest_move_of_a_host_atom_angstrom": {"within 5 Å": 2.73, "beyond": 0.9}, "hirshfeld_spins": {"N125": 1.2, "N134": 0.35}, "hyperfine_couplings_MHz": [{"atom": "Ga150", "isotope": "Ga-69", "isotropic": 158.0, "principal_values": [146.1, 147.1, 180.9]}, {"atom": "Ga119", "isotope": "Ga-69", "isotropic": 96.6, "principal_values": [85.5, 85.8, 118.4]}, {"atom": "Ga149", "isotope": "Ga-69", "isotropic": 94.5, "principal_values": [85.1, 85.5, 112.8]}, {"atom": "N125", "isotope": "N-14", "isotropic": 24.6, "principal_values": [-13.4, 42.8, 44.6]}], "localised_orbitals": [{"eV": -0.89, "spin": "up", "filling": 1.0, "share_on_the_near_atoms": 0.69, "largest_shares": {"N125": 0.35, "N134": 0.24}}, {"eV": -0.8, "spin": "up", "filling": 1.0, "share_on_the_near_atoms": 0.75, "largest_shares": {"N125": 0.36, "N134": 0.27}}, {"eV": 2.62, "spin": "down", "filling": 0.0, "share_on_the_near_atoms": 0.8, "largest_shares": {"N125": 0.47, "N134": 0.14}}, {"eV": 2.68, "spin": "down", "filling": 0.0, "share_on_the_near_atoms": 0.78, "largest_shares": {"N125": 0.46, "N134": 0.14}}], "included_correction_for_periodic_images_eV": 1.87}, {"charge": "+3", "net_spin_moment_mu_B": 1, "atoms": [{"atom": "H286", "bonds_angstrom": {"N124": 1.046}, "iao_charge": 0.31}, {"atom": "H287", "bonds_angstrom": {"N125": 1.025}, "iao_charge": 0.29}, {"atom": "H288", "bonds_angstrom": {"O165": 0.966}, "iao_charge": 0.39}, {"atom": "N124", "bonds_angstrom": {"H286": 1.046, "Ga138": 1.904, "Ga142": 1.906, "Ga109": 1.952}, "bond_angles_degrees": [102.9, 103.0, 107.8, 111.0, 111.8, 118.9], "iao_charge": -0.85, "iao_charge_in_the_clean_stack": -0.86}, {"atom": "O154", "bonds_angstrom": {"Al276": 1.689, "Al275": 1.733}, "bond_angles_degrees": [126.6], "iao_charge": -0.93, "iao_charge_in_the_clean_stack": -0.82}, {"atom": "N134", "bonds_angstrom": {"N125": 1.37, "Ga150": 1.952, "Ga119": 2.01, "Ga149": 2.021}, "bond_angles_degrees": [101.6, 105.6, 106.5, 112.3, 114.4, 116.5], "iao_charge": -0.51, "iao_charge_in_the_clean_stack": -0.86}, {"atom": "N125", "bonds_angstrom": {"H287": 1.025, "N134": 1.37}, "bond_angles_degrees": [110.7], "iao_charge": -0.32, "iao_charge_in_the_clean_stack": -0.85}, {"atom": "Ga110", "bonds_angstrom": {"N91": 1.924, "N98": 1.93, "N94": 1.937, "O151": 1.992}, "bond_angles_degrees": [104.3, 106.2, 109.4, 109.5, 110.8, 116.3], "iao_charge": 0.94, "iao_charge_in_the_clean_stack": 0.86}], "distances_across_the_defect_angstrom": {"N134–N125": 1.37, "N124–N125": 2.64, "O154–N125": 2.85, "N124–N134": 3.52, "N124–O154": 3.92, "O154–N134": 3.92}, "new_bonds_angstrom": {"Ga110–O151": 1.99, "N124–H286": 1.05, "N125–N134": 1.37, "N125–H287": 1.02, "Ga136–O225": 2.14, "Ga143–O151": 1.88, "O155–Al213": 2.27, "O165–H288": 0.97, "O170–Al275": 1.82, "O212–Al252": 2.02, "Al240–O269": 1.89}, "broken_bonds_angstrom": {"Ga110–N125": 3.55, "N125–Ga136": 3.41, "N125–Ga143": 3.98, "O151–Al230": 3.78, "O151–Al275": 5.05, "O165–Al275": 3.04, "O170–Al240": 3.03, "Al203–O237": 2.91, "O212–Al231": 2.7, "Al220–O269": 2.45, "O225–Al252": 3.78}, "largest_move_of_a_host_atom_angstrom": {"within 5 Å": 2.73, "beyond": 0.76}, "hirshfeld_spins": {"N125": 0.63, "N134": 0.16}, "hyperfine_couplings_MHz": [{"atom": "Ga149", "isotope": "Ga-69", "isotropic": 160.5, "principal_values": [144.3, 146.2, 191.1]}, {"atom": "Ga150", "isotope": "Ga-69", "isotropic": 132.0, "principal_values": [120.0, 121.8, 154.2]}, {"atom": "N125", "isotope": "N-14", "isotropic": 32.6, "principal_values": [-6.7, -5.3, 109.9]}, {"atom": "H287", "isotope": "H-1", "isotropic": -52.0, "principal_values": [-97.1, -57.2, -1.6]}], "localised_orbitals": [{"eV": -0.87, "spin": "down", "filling": 1.0, "share_on_the_near_atoms": 0.69, "largest_shares": {"N125": 0.23, "N134": 0.21, "H287": 0.06, "N124": 0.06}}, {"eV": -0.69, "spin": "up", "filling": 1.0, "share_on_the_near_atoms": 0.66, "largest_shares": {"N125": 0.29, "N134": 0.21}}, {"eV": 2.67, "spin": "down", "filling": 0.0, "share_on_the_near_atoms": 0.87, "largest_shares": {"N125": 0.47, "N134": 0.14, "H287": 0.09}}], "included_correction_for_periodic_images_eV": 0.99}, {"charge": "+2", "net_spin_moment_mu_B": 0, "atoms": [{"atom": "H286", "bonds_angstrom": {"N125": 1.033}, "iao_charge": 0.3}, {"atom": "H287", "bonds_angstrom": {"N125": 1.018}, "iao_charge": 0.29}, {"atom": "H288", "bonds_angstrom": {"O165": 0.962}, "iao_charge": 0.39}, {"atom": "N124", "bonds_angstrom": {"Ga138": 1.856, "Ga142": 1.864, "Ga109": 1.889}, "bond_angles_degrees": [107.2, 110.0, 116.5], "iao_charge": -0.93, "iao_charge_in_the_clean_stack": -0.86}, {"atom": "O154", "bonds_angstrom": {"Al276": 1.687, "Al275": 1.729}, "bond_angles_degrees": [128.6], "iao_charge": -0.93, "iao_charge_in_the_clean_stack": -0.82}, {"atom": "N134", "bonds_angstrom": {"N125": 1.468, "Ga150": 1.919, "Ga149": 1.949, "Ga119": 1.994}, "bond_angles_degrees": [92.4, 103.7, 112.2, 112.8, 116.3, 118.1], "iao_charge": -0.57, "iao_charge_in_the_clean_stack": -0.86}, {"atom": "N125", "bonds_angstrom": {"H287": 1.018, "H286": 1.033, "N134": 1.468}, "bond_angles_degrees": [103.7, 107.9, 109.0], "iao_charge": -0.51, "iao_charge_in_the_clean_stack": -0.85}, {"atom": "Ga110", "bonds_angstrom": {"N98": 1.928, "N91": 1.931, "N94": 1.931, "O151": 1.947}, "bond_angles_degrees": [103.6, 103.6, 110.3, 110.4, 110.5, 118.1], "iao_charge": 0.94, "iao_charge_in_the_clean_stack": 0.86}], "distances_across_the_defect_angstrom": {"N134–N125": 1.47, "N124–N125": 2.82, "O154–N125": 2.84, "N124–N134": 3.42, "N124–O154": 3.88, "O154–N134": 3.92}, "new_bonds_angstrom": {"Ga110–O151": 1.95, "N125–N134": 1.47, "N125–H286": 1.03, "N125–H287": 1.02, "Ga136–O225": 2.23, "Ga143–O151": 1.86, "O155–Al213": 2.19, "O165–H288": 0.96, "O170–Al275": 1.82, "O212–Al252": 2.03, "Al240–O269": 1.9}, "broken_bonds_angstrom": {"Ga110–N125": 3.53, "N125–Ga136": 2.97, "N125–Ga143": 3.87, "O151–Al230": 3.85, "O151–Al275": 5.19, "O165–Al275": 3.15, "O170–Al240": 3.02, "Al203–O237": 2.92, "O212–Al231": 2.66, "Al220–O269": 2.44, "O225–Al252": 3.75}, "largest_move_of_a_host_atom_angstrom": {"within 5 Å": 2.84, "beyond": 0.76}, "localised_orbitals": [{"eV": -0.4, "spin": "both", "filling": 1.0, "share_on_the_near_atoms": 0.53, "largest_shares": {"N125": 0.15, "N124": 0.12, "N134": 0.11, "N123": 0.04}}, {"eV": 0.19, "spin": "both", "filling": 1.0, "share_on_the_near_atoms": 0.79, "largest_shares": {"N124": 0.33, "N125": 0.21, "N134": 0.08, "H286": 0.05}}], "included_correction_for_periodic_images_eV": 0.37}, {"charge": "+1", "net_spin_moment_mu_B": 1, "atoms": [{"atom": "H286", "bonds_angstrom": {"O154": 0.967}, "iao_charge": 0.4}, {"atom": "H287", "bonds_angstrom": {"N134": 1.016}, "iao_charge": 0.28}, {"atom": "H288", "bonds_angstrom": {"N125": 1.015}, "iao_charge": 0.28}, {"atom": "N124", "bonds_angstrom": {"Ga138": 1.932, "Ga142": 1.944, "Ga109": 1.981}, "bond_angles_degrees": [111.3, 111.5, 121.9], "iao_charge": -0.6, "iao_charge_in_the_clean_stack": -0.86}, {"atom": "O154", "bonds_angstrom": {"H286": 0.967, "Al276": 1.821, "Al275": 2.011}, "bond_angles_degrees": [100.0, 105.9, 134.7], "iao_charge": -0.77, "iao_charge_in_the_clean_stack": -0.82}, {"atom": "N134", "bonds_angstrom": {"H287": 1.016, "Ga150": 1.959, "Ga119": 1.963, "Ga149": 1.965}, "bond_angles_degrees": [104.0, 105.2, 108.1, 109.6, 112.2, 117.0], "iao_charge": -0.82, "iao_charge_in_the_clean_stack": -0.86}, {"atom": "N125", "bonds_angstrom": {"H288": 1.015, "Ga143": 1.94, "Ga136": 1.955, "Ga110": 1.956}, "bond_angles_degrees": [104.6, 106.0, 108.2, 109.1, 113.9, 114.3], "iao_charge": -0.82, "iao_charge_in_the_clean_stack": -0.85}], "distances_across_the_defect_angstrom": {"N124–N125": 3.42, "N134–N125": 3.44, "N124–N134": 3.48, "N124–O154": 3.57, "O154–N134": 3.66, "O154–N125": 3.94}, "new_bonds_angstrom": {"N125–H288": 1.02, "N134–H287": 1.02, "O154–H286": 0.97, "O217–Al276": 2.05}, "largest_move_of_a_host_atom_angstrom": {"within 5 Å": 0.53, "beyond": 0.13}, "hirshfeld_spins": {"N124": 0.75}, "hyperfine_couplings_MHz": [{"atom": "Ga138", "isotope": "Ga-69", "isotropic": -129.0, "principal_values": [-131.8, -128.9, -126.2]}, {"atom": "Ga142", "isotope": "Ga-69", "isotropic": -121.2, "principal_values": [-123.9, -120.8, -118.8]}, {"atom": "N124", "isotope": "N-14", "isotropic": 31.6, "principal_values": [-7.1, -6.9, 108.6]}, {"atom": "Ga109", "isotope": "Ga-69", "isotropic": -93.9, "principal_values": [-98.5, -94.5, -88.5]}], "localised_orbitals": [{"eV": 1.29, "spin": "down", "filling": 0.0, "share_on_the_near_atoms": 0.75, "largest_shares": {"N124": 0.66}}], "included_correction_for_periodic_images_eV": 0.14}, {"charge": "0", "net_spin_moment_mu_B": 0, "atoms": [{"atom": "H286", "bonds_angstrom": {"N124": 1.014}, "iao_charge": 0.28}, {"atom": "H287", "bonds_angstrom": {"N134": 1.014}, "iao_charge": 0.28}, {"atom": "H288", "bonds_angstrom": {"N125": 1.012}, "iao_charge": 0.27}, {"atom": "N124", "bonds_angstrom": {"H286": 1.014, "Ga138": 1.937, "Ga142": 1.955, "Ga109": 1.989}, "bond_angles_degrees": [103.4, 104.8, 107.1, 109.0, 113.7, 118.9], "iao_charge": -0.82, "iao_charge_in_the_clean_stack": -0.86}, {"atom": "O154", "bonds_angstrom": {"Al276": 1.697, "Al275": 1.804}, "bond_angles_degrees": [138.2], "iao_charge": -0.94, "iao_charge_in_the_clean_stack": -0.82}, {"atom": "N134", "bonds_angstrom": {"H287": 1.014, "Ga119": 1.954, "Ga150": 1.961, "Ga149": 1.964}, "bond_angles_degrees": [100.9, 102.1, 109.0, 112.5, 113.6, 117.4], "iao_charge": -0.82, "iao_charge_in_the_clean_stack": -0.86}, {"atom": "N125", "bonds_angstrom": {"H288": 1.012, "Ga143": 1.94, "Ga110": 1.948, "Ga136": 1.954}, "bond_angles_degrees": [101.3, 104.0, 109.9, 110.8, 114.4, 115.1], "iao_charge": -0.82, "iao_charge_in_the_clean_stack": -0.85}], "distances_across_the_defect_angstrom": {"N124–N125": 3.38, "O154–N134": 3.4, "N124–O154": 3.4, "N124–N134": 3.43, "N134–N125": 3.47, "O154–N125": 3.83}, "new_bonds_angstrom": {"N124–H286": 1.01, "N125–H288": 1.01, "N134–H287": 1.01}, "largest_move_of_a_host_atom_angstrom": {"within 5 Å": 0.25, "beyond": 0.11}, "localised_orbitals": [{"eV": -0.77, "spin": "both", "filling": 1.0, "share_on_the_near_atoms": 0.38, "largest_shares": {"O154": 0.3, "O197": 0.09}}], "included_correction_for_periodic_images_eV": 0.0, "near_atoms_angstrom": {"H286": [0.78, -0.7, -0.03], "H287": [-1.05, -0.3, -0.06], "H288": [0.29, 1.04, -0.14], "N124": [1.44, -1.3, -0.5], "N134": [-1.91, -0.55, -0.53], "N125": [0.5, 1.95, -0.54], "O154": [-0.16, -0.44, 2.38], "Ga109": [1.33, -1.21, -2.48], "N94": [-0.01, 0.06, -3.08], "Ga119": [-1.78, -0.47, -2.48], "Ga110": [0.44, 1.85, -2.49], "Ga136": [-0.88, 3.06, 0.27], "Ga138": [0.86, -3.08, 0.01], "Ga150": [-3.11, 0.87, 0.08], "O151": [-0.55, 2.46, 2.03], "Ga142": [3.2, -0.67, 0.07], "Ga149": [-2.32, -2.29, 0.28], "Ga143": [2.24, 2.4, 0.19], "Al275": [-1.17, 0.93, 2.97], "O165": [-2.73, 0.68, 1.88], "Al276": [0.46, -1.9, 2.98], "N133": [-0.96, -3.51, -0.48], "N129": [3.49, 1.12, -0.55], "O153": [0.73, -3.24, 1.83]}}], "hydrogen's_vibrations_in_r²SCAN": {"charge": "0", "stretches_with_only_that_bond's_atoms_moving_per_cm": [{"bond": "N125–H288", "length_angstrom": 1.015, "with_H": {"harmonic": 3506, "anharmonic_fundamental": 3359}, "with_D": {"harmonic": 2562, "anharmonic_fundamental": 2483}}], "harmonic_modes_of_its_H_with_all_other_atoms_held_per_cm": [742, 779, 812, 924, 981, 1011, 3351, 3366, 3403], "their_zero_point_energy_eV": {"H": 0.953, "D": 0.674}}, "higher_forms_with_the_passivant": {"charge +6": {"r²SCAN": [{"eV_higher": 1.22, "net_spin_moment_mu_B": 0, "new_bonds_angstrom": {"N124–H287": 1.01, "N125–N134": 1.1, "Ga136–O225": 1.99, "Ga143–O151": 1.94, "O151–H288": 0.96, "O154–H286": 0.97, "O212–Al252": 2.02, "O217–Al276": 2.0}, "broken_bonds_angstrom": {"Ga110–N125": 3.81, "Ga119–N134": 2.44, "N125–Ga136": 3.52, "N125–Ga143": 4.27, "N134–Ga149": 2.46, "N134–Ga150": 2.73, "O151–Al230": 3.41, "O151–Al275": 4.19, "Al203–O237": 2.34, "O212–Al231": 2.82, "O225–Al252": 3.84}}, {"eV_higher": 1.32, "net_spin_moment_mu_B": 0, "new_bonds_angstrom": {"N124–H286": 1.01, "N125–N134": 1.1, "N125–Ga149": 2.26, "Ga136–O225": 1.97, "Ga143–O151": 1.96, "O151–H287": 0.98, "O165–H288": 0.99, "O170–Al275": 1.81, "O212–Al252": 1.99, "Al240–O269": 1.9}, "broken_bonds_angstrom": {"Ga110–N125": 4.31, "Ga119–N134": 2.43, "N125–Ga136": 4.15, "N125–Ga143": 4.88, "N134–Ga149": 3.19, "N134–Ga150": 2.59, "O151–Al230": 3.23, "O151–Al275": 4.29, "O165–Al275": 2.96, "O170–Al240": 3.04, "Al203–O237": 2.86, "O212–Al231": 2.79, "Al220–O269": 2.39, "O225–Al252": 3.75}}, {"eV_higher": 2.56, "net_spin_moment_mu_B": 0, "new_bonds_angstrom": {"N125–N134": 1.12, "Ga136–O225": 2.0, "Ga143–O151": 1.94, "O151–H286": 0.98, "O153–H288": 0.97, "O165–H287": 0.98, "O170–Al275": 1.83, "O212–Al252": 1.99, "O217–Al276": 1.97, "Al240–O269": 1.9}, "broken_bonds_angstrom": {"Ga110–N125": 3.72, "Ga119–N134": 2.88, "N125–Ga136": 3.53, "N125–Ga143": 3.95, "N134–Ga150": 2.58, "O151–Al230": 3.57, "O151–Al275": 4.81, "O165–Al275": 3.0, "O170–Al240": 3.04, "Al203–O237": 2.83, "O212–Al231": 2.8, "Al220–O269": 2.4, "O225–Al252": 3.8}}, {"eV_higher": 2.95, "net_spin_moment_mu_B": 0, "new_bonds_angstrom": {"Ga110–O151": 2.04, "N125–N134": 1.12, "Ga136–O225": 2.13, "Ga143–O151": 1.85, "O153–H287": 0.97, "O158–H288": 1.04, "O165–H286": 0.98, "O170–Al275": 1.83, "Al173–O243": 2.28, "O181–Al209": 2.27, "O212–Al252": 1.94, "O217–Al276": 1.97, "Al240–O269": 1.9}, "broken_bonds_angstrom": {"Ga110–N125": 3.55, "Ga119–N134": 2.54, "N125–Ga136": 3.39, "N125–Ga143": 3.8, "N134–Ga149": 2.55, "N134–Ga150": 2.41, "Ga143–O158": 2.35, "O151–Al230": 3.9, "O151–Al275": 5.02, "O165–Al275": 3.02, "O170–Al240": 3.05, "Al203–O237": 2.81, "O212–Al231": 2.88, "Al220–O269": 2.41, "O225–Al252": 3.82}}]}, "charge +5": {"HSE06": [{"eV_higher": 0.08, "net_spin_moment_mu_B": 1, "new_bonds_angstrom": {"Ga110–O151": 2.0, "N124–H286": 1.02, "N125–N134": 1.17, "Ga136–O225": 2.15, "Ga143–O151": 1.89, "O154–H287": 0.96, "O165–H288": 0.96, "O170–Al275": 1.81, "O212–Al252": 1.98, "O217–Al276": 1.97, "Al240–O269": 1.87}, "broken_bonds_angstrom": {"Ga110–N125": 3.74, "Ga119–N134": 2.88, "N125–Ga136": 3.29, "N125–Ga143": 4.02, "O151–Al230": 3.8, "O151–Al275": 5.08, "O165–Al275": 3.1, "O170–Al240": 3.09, "Al203–O237": 2.89, "O212–Al231": 2.83, "Al220–O269": 2.47, "O225–Al252": 3.81, "Al262–O267": 2.38}}], "r²SCAN": [{"eV_higher": 0.16, "net_spin_moment_mu_B": 1, "new_bonds_angstrom": {"Ga110–O151": 2.0, "N124–H286": 1.02, "N125–N134": 1.18, "Ga136–O225": 2.13, "Ga143–O151": 1.89, "O154–H287": 0.97, "O165–H288": 0.97, "O170–Al275": 1.81, "O212–Al252": 1.99, "O217–Al276": 1.99, "Al240–O269": 1.88}, "broken_bonds_angstrom": {"Ga110–N125": 3.75, "Ga119–N134": 2.84, "N125–Ga136": 3.27, "N125–Ga143": 4.01, "O151–Al230": 3.8, "O151–Al275": 5.08, "O165–Al275": 3.1, "O170–Al240": 3.06, "Al203–O237": 2.87, "O212–Al231": 2.79, "Al220–O269": 2.44, "O225–Al252": 3.81, "Al262–O267": 2.38}}, {"eV_higher": 1.05, "net_spin_moment_mu_B": 1, "new_bonds_angstrom": {"N124–H287": 1.01, "N125–N134": 1.17, "Ga136–O225": 2.01, "Ga143–O151": 1.95, "O151–H288": 0.98, "O154–H286": 0.97, "O212–Al252": 2.02, "O217–Al276": 1.99}, "broken_bonds_angstrom": {"Ga110–N125": 3.74, "N125–Ga136": 3.53, "N125–Ga143": 4.16, "N134–Ga150": 2.64, "O151–Al230": 3.53, "O151–Al275": 4.34, "O212–Al231": 2.86, "O225–Al252": 3.85}}, {"eV_higher": 1.1, "net_spin_moment_mu_B": 1, "new_bonds_angstrom": {"N124–H286": 1.02, "N125–N134": 1.17, "Ga136–O225": 1.99, "Ga143–O151": 1.96, "O151–H287": 0.99, "O165–H288": 0.98, "O170–Al275": 1.83, "O212–Al252": 2.02, "Al240–O269": 1.9}, "broken_bonds_angstrom": {"Ga110–N125": 3.78, "Ga119–N134": 2.84, "N125–Ga136": 3.49, "N125–Ga143": 4.07, "O151–Al230": 3.61, "O151–Al275": 4.82, "O165–Al275": 3.06, "O170–Al240": 3.03, "Al203–O237": 2.87, "O212–Al231": 2.74, "Al220–O269": 2.41, "O225–Al252": 3.8}}, {"eV_higher": 1.89, "net_spin_moment_mu_B": 1, "new_bonds_angstrom": {"Ga110–O151": 2.08, "N124–N125": 1.4, "N125–N134": 1.4, "N125–H286": 1.03, "Ga136–O225": 2.08, "Ga143–O151": 1.9, "O153–H288": 0.97, "O165–H287": 0.97, "O170–Al275": 1.84, "O212–Al252": 2.03, "O217–Al276": 1.98, "Al240–O269": 1.9}, "broken_bonds_angstrom": {"Ga110–N125": 3.38, "N125–Ga136": 3.74, "N125–Ga143": 3.78, "O151–Al230": 3.72, "O151–Al275": 4.96, "O165–Al275": 2.94, "O170–Al240": 3.04, "Al203–O237": 2.86, "O212–Al231": 2.71, "Al220–O269": 2.42, "O225–Al252": 3.8}}, {"eV_higher": 3.61, "net_spin_moment_mu_B": 1, "new_bonds_angstrom": {"Ga110–O151": 2.02, "N125–N134": 1.23, "Ga136–O225": 2.18, "Ga143–O151": 1.84, "O153–H287": 0.97, "O158–H288": 1.04, "O165–H286": 0.97, "O170–Al275": 1.83, "O181–Al209": 2.27, "O212–Al252": 1.94, "O217–Al276": 1.98, "Al240–O269": 1.9}, "broken_bonds_angstrom": {"Ga110–N125": 3.57, "N125–Ga136": 3.46, "N125–Ga143": 3.96, "Ga143–O158": 2.36, "O151–Al230": 3.91, "O151–Al275": 5.05, "O165–Al275": 3.02, "O170–Al240": 3.04, "Al203–O237": 2.81, "O212–Al231": 2.87, "Al220–O269": 2.41, "O225–Al252": 3.8}}]}, "charge +4": {"HSE06": [{"eV_higher": 0.06, "net_spin_moment_mu_B": 2, "new_bonds_angstrom": {"Ga110–O151": 2.03, "N124–H286": 1.02, "N125–N134": 1.26, "N125–Ga149": 1.94, "Ga136–O225": 2.21, "Ga143–O151": 1.89, "O154–H287": 0.96, "O165–H288": 0.96, "O170–Al275": 1.81, "O212–Al252": 2.0, "O217–Al276": 2.0, "Al240–O269": 1.88}, "broken_bonds_angstrom": {"Ga110–N125": 4.18, "N125–Ga136": 4.07, "N125–Ga143": 4.82, "N134–Ga149": 2.65, "O151–Al230": 3.77, "O151–Al275": 5.02, "O165–Al275": 3.03, "O170–Al240": 3.06, "Al203–O237": 2.9, "O212–Al231": 2.71, "Al220–O269": 2.47, "O225–Al252": 3.78, "Al262–O267": 2.29}}], "r²SCAN": [{"eV_higher": 0.11, "net_spin_moment_mu_B": 2, "new_bonds_angstrom": {"Ga110–O151": 1.99, "N124–H286": 1.03, "N125–N134": 1.31, "Ga136–O225": 2.17, "Ga143–O151": 1.88, "O154–H287": 0.97, "O165–H288": 0.97, "O170–Al275": 1.82, "O212–Al252": 1.97, "O217–Al276": 1.99, "Al240–O269": 1.89}, "broken_bonds_angstrom": {"Ga110–N125": 3.65, "N125–Ga136": 3.33, "N125–Ga143": 4.06, "O151–Al230": 3.79, "O151–Al275": 5.07, "O165–Al275": 3.07, "O170–Al240": 3.07, "Al189–O233": 2.43, "Al203–O237": 2.87, "O212–Al231": 2.82, "Al220–O269": 2.44, "O225–Al252": 3.8, "Al262–O267": 2.33}}, {"eV_higher": 0.86, "net_spin_moment_mu_B": 0, "new_bonds_angstrom": {"Ga110–O151": 1.95, "N124–H286": 1.02, "N125–N134": 1.24, "Ga136–O225": 2.15, "Ga143–O151": 1.88, "O154–H287": 1.06, "O165–H288": 0.97, "O170–Al275": 1.82, "O212–Al252": 1.97, "O217–Al276": 2.0, "Al240–O269": 1.9}, "broken_bonds_angstrom": {"Ga110–N125": 3.84, "Ga119–N134": 2.88, "N125–Ga136": 2.9, "N125–Ga143": 3.93, "O151–Al230": 3.83, "O151–Al275": 5.13, "O165–Al275": 3.2, "O170–Al240": 3.04, "Al203–O237": 2.85, "O212–Al231": 2.83, "Al220–O269": 2.41, "O225–Al252": 3.78}}, {"eV_higher": 1.18, "net_spin_moment_mu_B": 0, "new_bonds_angstrom": {"Ga110–O151": 2.01, "N124–H286": 1.06, "N125–N134": 1.26, "Ga136–O225": 2.16, "Ga143–O151": 1.89, "O154–H287": 0.97, "O165–H288": 0.97, "O170–Al275": 1.82, "O212–Al252": 1.98, "O217–Al276": 2.0, "Al240–O269": 1.88}, "broken_bonds_angstrom": {"Ga110–N125": 3.65, "N125–Ga136": 3.27, "N125–Ga143": 3.99, "O151–Al230": 3.79, "O151–Al275": 5.04, "O165–Al275": 3.11, "O170–Al240": 3.07, "Al189–O233": 2.41, "Al203–O237": 2.88, "O212–Al231": 2.77, "Al220–O269": 2.45, "O225–Al252": 3.78, "Al262–O267": 2.35}}]}, "charge +3": {"r²SCAN": [{"eV_higher": 0.85, "net_spin_moment_mu_B": 1, "new_bonds_angstrom": {"Ga110–O151": 2.0, "N125–N134": 1.39, "N125–H286": 1.04, "Ga136–O225": 2.18, "Ga143–O151": 1.89, "O154–H287": 1.05, "O155–Al228": 2.27, "O165–H288": 0.97, "O170–Al275": 1.83, "O212–Al252": 1.96, "O217–Al276": 2.03, "Al240–O269": 1.9}, "broken_bonds_angstrom": {"Ga110–N125": 3.71, "N125–Ga136": 3.39, "N125–Ga143": 4.0, "O151–Al230": 3.78, "O151–Al275": 5.06, "O165–Al275": 3.01, "O170–Al240": 3.03, "Al203–O237": 2.84, "O212–Al231": 2.85, "Al220–O269": 2.41, "O225–Al252": 3.79}}]}, "charge +2": {"r²SCAN": [{"eV_higher": 0.59, "net_spin_moment_mu_B": 2, "new_bonds_angstrom": {"N125–H286": 1.02, "O151–H287": 0.97, "O165–H288": 0.97}, "broken_bonds_angstrom": {"O151–Al275": 2.69, "O165–Al275": 2.37}}, {"eV_higher": 1.09, "net_spin_moment_mu_B": 0, "new_bonds_angstrom": {"N125–H286": 1.03, "O151–H287": 0.97, "O165–H288": 0.97}, "broken_bonds_angstrom": {"O151–Al275": 2.74, "O165–Al275": 2.38}}]}, "charge +1": {"r²SCAN": [{"eV_higher": 0.04, "net_spin_moment_mu_B": 1, "new_bonds_angstrom": {"N124–H287": 1.02, "N125–H288": 1.02, "O154–H286": 0.97, "O217–Al276": 2.08}}, {"eV_higher": 0.22, "net_spin_moment_mu_B": 1, "new_bonds_angstrom": {"N124–H286": 1.02, "N125–H288": 1.02, "O154–H287": 0.98, "O217–Al276": 2.05}}, {"eV_higher": 0.34, "net_spin_moment_mu_B": 1, "new_bonds_angstrom": {"N124–H287": 1.02, "N134–H288": 1.02, "O154–H286": 0.99, "O155–Al213": 2.21, "Al203–O246": 2.14, "O217–Al276": 1.94}, "broken_bonds_angstrom": {"Al182–O239": 2.6, "Al189–O246": 3.0, "O267–Al275": 2.69}}, {"eV_higher": 0.62, "net_spin_moment_mu_B": 1, "new_bonds_angstrom": {"N124–H286": 1.02, "N134–H287": 1.02, "O151–H288": 0.98}}, {"eV_higher": 0.7, "net_spin_moment_mu_B": 1, "new_bonds_angstrom": {"N125–H287": 1.02, "N134–H286": 1.02, "O151–H288": 0.97}, "broken_bonds_angstrom": {"O151–Al275": 2.52}}, {"eV_higher": 2.06, "net_spin_moment_mu_B": 1, "new_bonds_angstrom": {"N125–H286": 1.03, "O151–H287": 0.97, "O165–H288": 0.97}, "broken_bonds_angstrom": {"O151–Al275": 2.71, "O165–Al275": 2.33}}]}, "charge 0": {"r²SCAN": [{"eV_higher": 0.21, "net_spin_moment_mu_B": 0, "new_bonds_angstrom": {"N124–H286": 1.02, "N125–H288": 1.01, "N134–H287": 1.02, "Al203–O246": 2.18, "O217–Al276": 2.01}, "broken_bonds_angstrom": {"Al189–O233": 2.62, "Al189–O246": 3.21, "O267–Al275": 2.79}}, {"eV_higher": 0.35, "net_spin_moment_mu_B": 0, "new_bonds_angstrom": {"N125–H288": 1.02, "N134–H287": 1.02, "O154–H286": 0.97, "O217–Al276": 2.09}}, {"eV_higher": 0.53, "net_spin_moment_mu_B": 0, "new_bonds_angstrom": {"N124–H286": 1.02, "N134–H288": 1.02, "O154–H287": 0.97}}, {"eV_higher": 0.58, "net_spin_moment_mu_B": 0, "new_bonds_angstrom": {"N124–H286": 1.02, "N125–H288": 1.02, "O154–H287": 0.98}}, {"eV_higher": 0.77, "net_spin_moment_mu_B": 0, "new_bonds_angstrom": {"N124–H287": 1.03, "N134–H288": 1.02, "O154–H286": 0.98, "O155–Al213": 2.17, "Al203–O246": 2.15, "O217–Al276": 1.94}, "broken_bonds_angstrom": {"Al182–O239": 2.61, "Al189–O246": 3.08, "O267–Al275": 2.79}}, {"eV_higher": 0.84, "net_spin_moment_mu_B": 0, "new_bonds_angstrom": {"N124–H286": 1.02, "N134–H287": 1.02, "O151–H288": 0.98}}, {"eV_higher": 1.58, "net_spin_moment_mu_B": 0, "new_bonds_angstrom": {"N125–H287": 1.02, "N134–H286": 1.02, "O151–H288": 0.97, "O155–Al213": 2.18, "Al178–O217": 2.06}, "broken_bonds_angstrom": {"Al182–O239": 2.64, "Al189–O246": 2.98}}, {"eV_higher": 3.38, "net_spin_moment_mu_B": 0, "new_bonds_angstrom": {"N125–H286": 1.03, "O151–H287": 0.97, "O155–Al213": 2.13, "O165–H288": 0.97, "Al178–O217": 2.05}, "broken_bonds_angstrom": {"Al182–O239": 2.62, "Al189–O246": 2.95}}]}}, "run_times": ["r²SCAN relaxation in our DFT code, 61 runs (284 to 286 atoms): 75 to 2,109 s each on 16 vCPUs (AMD EPYC, AMD EPYC 9755, AMD EPYC 9R45, Intel Xeon, Intel Xeon 6975P-C).", "search of the defect's forms with the learned potential PET-MAD, 6 runs (284 to 287 atoms): 261 to 578 s each on 16 vCPUs (AMD EPYC, Intel Xeon).", "r²SCAN single point with a search for lower states in our DFT code, 4 runs (285 to 286 atoms): 141 to 457 s each on 16 vCPUs (AMD EPYC, AMD EPYC 9755, Intel Xeon).", "r²SCAN rough single points on the proposed forms in our DFT code, 21 runs (284 to 287 atoms): 109 to 748 s each on 16 vCPUs (AMD EPYC, AMD EPYC 9755, Intel Xeon, Intel Xeon 6975P-C, Intel Xeon Platinum 8259CL, Intel Xeon Platinum 8488C).", "relaxations with a learned potential, and not DFT, 28 runs (284 to 287 atoms): 4 to 28 s each on one shared H100.", "r²SCAN relaxation in our DFT code, 107 runs (284 to 287 atoms): 11 to 40 s each on one H100.", "r²SCAN single point with a search for lower states in our DFT code, 21 runs (284 to 287 atoms): 13 to 31 s each on one H100.", "HSE06 relaxation in our DFT code, 4 runs (285 to 286 atoms): 310 to 690 s each on 16 vCPUs (AMD EPYC, Intel Xeon).", "HSE06 single point with a search for lower states in our DFT code, 4 runs (285 to 286 atoms): 611 to 1,440 s each on 32 vCPUs (AMD EPYC, Intel Xeon).", "HSE06 relaxation in our DFT code, 20 runs (284 to 287 atoms): 18 to 56 s each on one H100.", "HSE06 single point with a search for lower states in our DFT code, 16 runs (284 to 287 atoms): 38 to 99 s each on one H100.", "HISS single point with a search for lower states in our DFT code, 15 runs (284 to 287 atoms): 55 to 134 s each on one H100.", "HISS single point with a search for lower states in our DFT code (285 atoms): 607 s on 32 vCPUs (AMD EPYC).", "TASK single point with a search for lower states in our DFT code, 15 runs (284 to 287 atoms): 13 to 31 s each on one H100.", "TASK single point with a search for lower states in our DFT code (285 atoms): 132 s on 16 vCPUs (AMD EPYC).", "r²SCAN displacements of hydrogen in our DFT code (287 atoms): 1,595 s on 16 vCPUs (AMD EPYC 9755).", "HSE06 relaxation in our DFT code (286 atoms): 382 s on 32 vCPUs (AMD EPYC)."]}